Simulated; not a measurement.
{"formula": "Sr2MgAu4Sn3", "space_group": "P-4m2", "property": "electric field gradients and quadrupole couplings", "method": {"name": "r²SCAN", "program": "dft", "known_error": "These runs use's own PAW data, which differ from the ground state's."}, "notes": ["The gradients are for atoms at rest. Vzz is the tensor's principal value of largest size. A coupling is the size of eQVzz/h, for the isotope's tabulated quadrupole moment Q (Stone, IAEA, INDC(NDS)-0833, 2021). A site's number counts its element's sites in the structure's order.", "Spin–orbit coupling is left out, which can move the gradients at and beside Au and Sn. In our tests it moved some heavy elements' by next to nothing, and Bi's in Bi₂Se₃ by over half."], "caution": "Some of these results are doubtful; see the notes after them.", "structure": {"cell": {"a": 4.678, "c": 11.25}, "sites": [["Sr", "2g", 0, 0.5, 0.262], ["Mg", "1a", 0, 0, 0], ["Au", "1c", 0.5, 0.5, 0.5], ["Au", "1d", 0, 0, 0.5], ["Au", "2g", 0, 0.5, 0.8704], ["Sn", "1b", 0.5, 0.5, 0], ["Sn", "2g", 0, 0.5, 0.6315]], "relaxed_in": "r²SCAN", "starting_structure": "a calculated one from the Alexandria database"}, "values": {"sites": {"Sr": {"Vzz_1e21_V_per_m2": 1.54, "asymmetry": 0.32, "isotope": "87Sr", "quadrupole_coupling_size_MHz": 11.3, "highest_NQR_line_MHz": 1.87}, "Mg": {"Vzz_1e21_V_per_m2": 0.53, "asymmetry": 0.0, "isotope": "25Mg", "quadrupole_coupling_size_MHz": 2.53, "highest_NQR_line_MHz": 0.76}, "Au1": {"Vzz_1e21_V_per_m2": -7.25, "asymmetry": 0.0, "Vzz_axis": "along c", "isotope": "197Au", "quadrupole_coupling_size_MHz": 95.9, "highest_NQR_line_MHz": 47.9}, "Au2": {"Vzz_1e21_V_per_m2": -5.15, "asymmetry": 0.0, "Vzz_axis": "along c", "isotope": "197Au", "quadrupole_coupling_size_MHz": 68.1, "highest_NQR_line_MHz": 34.0}, "Au3": {"Vzz_1e21_V_per_m2": 18.9, "asymmetry": 0.38, "Vzz_axis": "at right angles to c", "isotope": "197Au", "quadrupole_coupling_size_MHz": 251, "highest_NQR_line_MHz": 128}, "Sn1": {"Vzz_1e21_V_per_m2": 1.84, "asymmetry": 0.0}, "Sn2": {"Vzz_1e21_V_per_m2": 2.2, "asymmetry": 0.1}}}, "ground_state": {"method": "r²SCAN", "program": "dft", "energy_above_hull_meV_per_atom": 21, "magnetic_order": "none"}, "notes_on_the_results": {"notes": ["At Au1, a coarser mesh of k-points changes the gradient by 5%.", "By Löwdin's projections in the DFT code, Au1's d orbitals hold 9.66 electrons, and dxy + dx²−y² − (dxz + dyz)/2 − dz² is +0.02, with z along the axis of Vzz; Au2's d orbitals hold 9.66 electrons, and dxy + dx²−y² − (dxz + dyz)/2 − dz² is +0.02, with z along the axis of Vzz; Au3's d orbitals hold 9.68 electrons, and dxy + dx²−y² − (dxz + dyz)/2 − dz² is −0.03, with z along the axis of Vzz. These counts move charge from anions to cations, so they compare only between sites with like neighbours, and to about 0.03 electron. A positive imbalance makes Vzz more positive, but uneven p orbitals, which aren't counted, often outweigh it.", "The gradient at Au1, Au2 and Au3 is less sure than the known error says. Those of linear gold(I) were 11 to 38% too small, and those of square-planar gold(III) up to 1.9 mm/s off, most of all where the measured one is near zero.", "At Sr, Mg, Sn1 and Sn2, a coarser mesh of k-points may change the gradient by up to a quarter, or by 0.04 × 10²¹ V/m² where it is small."]}, "run_times": {"this_property": ["r²SCAN single point with electric field gradients (10 atoms, 1,620 k-points): 96 s on 4 vCPUs (Intel Xeon).", "r²SCAN single point with electric field gradients on a coarser k-mesh as a check (10 atoms, 768 k-points): 61 s on 4 vCPUs (Intel Xeon).", "r²SCAN single point (10 atoms, 384 k-points): 54 s on 4 vCPUs (AMD EPYC).", "Together these used 14 vCPU-minutes."]}}